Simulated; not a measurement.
{"formula": "TlErSe2", "space_group": "R-3m", "property": "phonon spectrum", "method": {"name": "harmonic phonons by finite displacements in r²SCAN+rVV10", "program": "Our DFT code for the forces and phonopy 4.13 for the interpolation, with our own scripts for the force constants and sums", "known_error": "In our tests of r²SCAN on insulators without moments, the highest optical frequency at Γ, without any longitudinal shift, was typically 1.3% from the measured one (91 crystals) and the entropy at 298 K 1.2% (62), with nine in ten within about 6 and 4%, but one soft polar mode was 30% too low."}, "notes": ["The force constants are from frozen waves at 8 distinct wavevectors, on a superlattice that is at least 16 Å across.", "The LO–TO splitting is from Born charges and ε∞ found by perturbation theory in our DFT code with r²SCAN.", "The optical frequencies at Γ are without the shift of the longitudinal modes.", "The sums over the modes are given whether or not the crystal survives to each temperature, and leave out anharmonicity and thermal expansion.", "The sums also lack the part of the 4f electrons that are held in the core.", "An instability between the calculated wavevectors could be missed, as could a weak one to a uniform strain.", "The Debye temperature is that of a Debye spectrum with the same mean frequency, and can lie far from the usual one, which rests on the sound waves.", "The dispersion's lines are in the reciprocal axes of the conventional cell, and run from Γ up to the wave that doubles the primitive cell. A point with * is interpolated, which is least sure for the lowest branches, and can make a real mode imaginary. At ζ = 0 the longitudinal modes have their shift for that direction.", "Wavevectors q are in the reciprocal axes of the conventional cell.", "The vibrations are calculated without spin–orbit coupling, which can shift them with such heavy atoms.", "Our tests of these vibrations against measurement had no crystal with a partly filled 4f shell in the core.", "The remaining notes are on the crystal's structure and ground state.", "Er is calculated as trivalent, with its 4f electrons held in the core, so their moment and levels are left out. Its PAW file is pslibrary's, regenerated with an added f projector that was set by agreement with VASP.", "The gap in r²SCAN+rVV10 is typically 20 to 30% too narrow, by our tests.", "With spin–orbit coupling a gap in r²SCAN+rVV10 is usually too narrow, so it needn't be nearer the real one than the gap without.", "The ground state's values with spin–orbit coupling are our DFT code's without it, plus the changes that VASP finds in r²SCAN, since our DFT code can't add it with our PAW files that hold 4f electrons in the core."], "caution": "The crystal's structure or ground state is in some doubt; see the notes after the results.", "structure": {"cell": {"a": 4.091, "c": 23.101}, "sites": [["Tl", "3a", 0, 0, 0], ["Er", "3b", 0, 0, 0.5], ["Se", "6c", 0, 0, 0.2346]], "relaxed_in": "r²SCAN+rVV10", "starting_structure": "a calculated one from the Materials Project"}, "values": {"has_imaginary_modes": false, "highest_frequency_cm-1": 201, "optical_frequencies_at_gamma_cm-1": [44, 44, 67, 127, 127, 134, 134, 166, 169], "highest_longitudinal_frequency_at_gamma_cm-1": 201, "frequencies_at_zone_boundary_cm-1": {"q = (0, 0, 3/2)": [33, 33, 36, 36, 62, 70, 130, 130, 131, 131, 173, 200], "q = (0, 1/2, 1)": [36, 36, 45, 68, 71, 113, 132, 132, 139, 148, 150, 169], "q = (1/2, 0, 1/2)": [38, 39, 54, 69, 71, 112, 120, 127, 136, 153, 166, 167]}, "dispersion_cm-1": {"(ζ, 0, 0)": {"ζ = 0": [0, 0, 0, 44, 47, 67, 127, 134, 134, 166, 169, 191], "ζ = 3/8*": [37, 41, 49, 66, 69, 105, 129, 132, 135, 148, 158, 176], "ζ = 3/4": [27, 32, 43, 55, 65, 83, 130, 134, 141, 154, 157, 173], "ζ = 9/8*": [30, 33, 43, 46, 55, 70, 129, 132, 136, 144, 170, 189], "ζ = 3/2": [36, 36, 45, 68, 71, 113, 132, 132, 139, 148, 150, 169]}, "(ζ, ζ, 0)": {"ζ = 0": [0, 0, 0, 44, 47, 67, 127, 134, 134, 166, 169, 191], "ζ = 1/6*": [33, 39, 46, 63, 69, 88, 132, 136, 143, 148, 156, 179], "ζ = 1/4": [37, 40, 47, 66, 85, 107, 134, 137, 140, 148, 152, 167], "ζ = 1/3*": [37, 46, 47, 68, 104, 104, 128, 131, 139, 155, 157, 165], "ζ = 1/2": [36, 36, 45, 68, 71, 113, 132, 132, 139, 148, 150, 169]}, "(0, 0, ζ)": {"ζ = 0": [0, 0, 0, 44, 44, 99, 127, 127, 134, 134, 169, 201], "ζ = 3/8*": [11, 11, 17, 43, 43, 96, 128, 128, 134, 134, 170, 201], "ζ = 3/4*": [20, 20, 34, 42, 42, 90, 128, 128, 133, 133, 171, 201], "ζ = 9/8*": [28, 28, 39, 39, 50, 80, 129, 129, 132, 132, 172, 200], "ζ = 3/2": [33, 33, 36, 36, 62, 70, 130, 130, 131, 131, 173, 200]}}, "density_of_states": {"bin_width_cm-1": 20, "percent_of_modes": [0, 14, 14, 13, 4, 5, 21, 18, 9, 2, 0]}, "mean_frequency_cm-1": 103, "mean_frequency_by_element_cm-1": {"Tl": 44, "Er": 101, "Se": 133}, "debye_temperature_of_the_mean_frequency_K": 197, "widest_gap_cm-1": 7, "branch_groups": [{"branches": 6, "range_cm-1": [0, 113], "kinetic_energy_percent": {"Tl": 50, "Er": 32, "Se": 19}}, {"branches": 6, "range_cm-1": [120, 201], "kinetic_energy_percent": {"Se": 81, "Er": 18}}], "zero_point_energy_meV_per_atom": 19.1, "vibrational_free_energy_meV_per_atom": {"50 K": 17, "100 K": 9, "200 K": -22, "298 K": -64, "600 K": -240, "1000 K": -532}, "vibrational_entropy_J_per_K_mol_atoms": {"50 K": 9.5, "100 K": 21.4, "200 K": 36.8, "298 K": 46.4, "600 K": 63.6, "1000 K": 76.3}, "isochoric_heat_capacity_J_per_K_mol_atoms": {"50 K": 13.2, "100 K": 20.4, "200 K": 23.6, "298 K": 24.3, "600 K": 24.8, "1000 K": 24.9}, "isochoric_specific_heat_at_298_K_J_per_g_K": 0.184, "mean_on_site_force_constant_N_per_m": {"Tl": 26, "Er": 118, "Se": 87}, "rms_displacement_along_one_axis_at_298_K_Å": {"Tl": 0.148, "Er": 0.093, "Se": 0.096}, "rms_displacement_along_one_axis_at_0_K_Å": {"Tl": 0.045, "Er": 0.035, "Se": 0.043}, "rms_displacement_by_axis_at_298_K_Å": {"Tl": {"c": 0.15, "perpendicular to c": 0.147}, "Er": {"c": 0.102, "perpendicular to c": 0.087}, "Se": {"c": 0.098, "perpendicular to c": 0.095}}}, "ground_state": {"method": "r²SCAN+rVV10", "program": "our DFT code", "energy_above_hull_meV_per_atom": 0, "magnetic_order_without_4f_moments": "none"}, "notes_on_the_results": {"notes": ["The zone's boundary is listed only where a wave doubles the cell. The softest mode there has 99% of its kinetic energy on Tl, and moves the atoms mostly perpendicular to c. Tl moves furthest.", "The remaining notes are on the crystal's structure and ground state.", "The ground state's band edges weren't searched for again with spin–orbit coupling, so its gap with that may be too wide."]}, "run_times": {"this_property": ["Our DFT code, r²SCAN+rVV10 single point, 7 runs (4 atoms, 256 k-points): 6 to 16 s each on 4 vCPUs (AMD EPYC), summing to 87 s.", "Our DFT code, r²SCAN+rVV10 single point, 27 runs: from 12 s (8 atoms, 128 k-points) to 40 s (16 atoms, 64 k-points) on 16 vCPUs (AMD EPYC), summing to 11 min.", "Our DFT code, r²SCAN DFPT permittivity and Born charges with their ground state (4 atoms, 196 k-points, 256-point k-mesh for the field's response in a reduced basis, 2,376-point k-mesh for the sum of the electric susceptibility): 2.6 min on 4 vCPUs (AMD EPYC).", "phonopy, phonon spectrum and thermal properties from given force constants (4 atoms): 3 s on 4 vCPUs (Intel Xeon).", "phonopy, phonon density of states from given force constants (4 atoms): 2 s on 4 vCPUs (Intel Xeon).", "phonopy, phonon dispersion from given force constants (4 atoms): 2 s on 4 vCPUs (Intel Xeon).", "Together these used 3.3 vCPU-hours."]}}